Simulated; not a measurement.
{"formula": "Ca3Al2P4", "space_group": "C2/c", "property": "spin–orbit splittings at the band edges", "method": {"name": "r²SCAN with spin–orbit coupling", "program": "dft", "known_error": "In our tests on 11 semiconductors with no atom heavier than tellurium, r²SCAN's split-off energies were typically 5% under the measured ones (in Carrier and Wei, arXiv:cond-mat/0403409), while its gaps are usually too narrow, and its spin splittings have had only one test against measurement (Sakano et al., arXiv:1205.3005)."}, "notes": ["The bands, and so the gap, were made self-consistent with spin–orbit coupling, with no atom moved.", "The crystal has an inversion, which with time reversal keeps every level twofold, so no band's spins are split.", "The remaining notes are on the crystal's structure and ground state.", "The gap in r²SCAN is typically 20 to 30% too narrow, by our tests."], "structure": {"cell": {"a": 12.635, "b": 9.821, "c": 6.46, "beta": 90.41}, "sites": [["Ca", "4e", 0, 0.0986, 0.25], ["Ca", "8f", 0.1206, 0.3709, 0.972], ["Al", "8f", 0.2036, 0.124, 0.5891], ["P", "8f", 0.1137, 0.3282, 0.4763], ["P", "8f", 0.1558, 0.0859, 0.936]], "relaxed_in": "r²SCAN", "starting_structure": "a calculated one from the Materials Project"}, "values": {"r²SCAN_gap_without_the_coupling_eV": 1.55, "r²SCAN_gap_with_the_coupling_eV": 1.55, "valence_top_at": "Γ", "conduction_bottom_at": "Γ", "valence_spin_splitting_meV": 0, "valence_spin_splitting_coefficient_α_eV_Å": 0, "conduction_spin_splitting_meV": 0, "conduction_spin_splitting_coefficient_α_eV_Å": 0}, "ground_state": {"method": "r²SCAN", "program": "dft", "energy_above_hull_meV_per_atom": 0, "magnetic_order": "none"}, "notes_on_the_results": {"notes": ["Without the coupling, the conduction edge at Γ has three levels within 272 meV. With it, the second pair of levels there lies 196 meV higher than the first, and the third 272 meV higher. The closest fit to one threefold level has a split-off energy of 1.8 meV. That doesn't count as a value, since unrelated levels can fit so small an energy by chance.", "Without the coupling, the valence edge isn't a threefold level that lies clear of the other bands, so it gets no split-off energy."]}, "run_times": {"this_property": ["r²SCAN+SOC single point with band energies (18 atoms, 24 k-points, with a search for the band edges): 2.0 min on 16 vCPUs (AMD EPYC)."]}}